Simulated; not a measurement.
{"formula": "C30H44N2O4", "space_group": "P-1", "property": "orbital make-up of the electronic states", "method": {"name": "r²SCAN+rVV10, with Löwdin's projections of the states", "program": "our DFT code", "known_error": "In our tests on 61 crystals, our DFT code and VASP agreed within 0.05 eV on a centre and 1 point on a share nine times in ten, but another choice of orbitals often changes a share by 10 to 60% of itself, and typically moves a centre by 0.1 eV, or by 0.3 for an early metal's d and 0.7 for a metal's p."}, "notes": ["Our DFT code projects the states on free atoms' orbitals, made orthogonal by Löwdin's method, and our own script averages over energy, so counts and shares are approximate.", "A shell's centre is the mean energy of the middle 80% of its filled states, over all its element's atoms, and its marks are the means around their 10% and 90% points. Its count includes its share of the bonds, so a formally empty shell has one too.", "Energies are from the valence-band top, and states are counted down to −12 eV. A shell may have gaps between its marks, so its centre is a mean and needn't be a level. Weight in a distant band can pull a mark far out, and the centre too.", "The shares of the highest filled and the lowest empty state are means over any states that are degenerate with them. Those within 0.3 eV can differ, since a flatter band nearby can outweigh that state.", "The rest of the states lies in shells that aren't named, such as most elements' outer s, or in no orbital, as between the atoms.", "The remaining notes are on the crystal's structure and ground state.", "In a crystal of molecules, the gap in r²SCAN+rVV10 was typically 35 to 45% narrower than by G₀W₀ in our tests."], "caution": "Some of these results are doubtful; see the notes after them.", "values": {"filled_shells": {"C 2p": {"electrons_per_atom": 2.9, "centre_eV": -5.25, "lower_mark_eV": -9.4, "upper_mark_eV": -2.2}, "H 1s": {"electrons_per_atom": 0.7, "centre_eV": -5.56, "lower_mark_eV": -10.2, "upper_mark_eV": -2.8}, "O 2p": {"electrons_per_atom": 4.4, "centre_eV": -5.1, "lower_mark_eV": -9.3, "upper_mark_eV": -1.5}, "N 2p": {"electrons_per_atom": 3.3, "centre_eV": -4.76, "lower_mark_eV": -9.4, "upper_mark_eV": -0.9}}, "shares_within_0.3_eV_of_the_valence_band_top_percent": {"C 2p": 63, "N 2p": 18, "O 2p": 17, "H 1s": 1, "the rest": 1}, "shares_within_0.3_eV_of_the_conduction_band_bottom_percent": {"C 2p": 77, "N 2p": 12, "O 2p": 7, "H 1s": 1, "the rest": 2}, "shares_of_the_highest_filled_state_percent": {"C 2p": 63, "O 2p": 17, "N 2p": 17, "H 1s": 1, "the rest": 1}, "shares_of_the_lowest_empty_state_percent": {"C 2p": 76, "N 2p": 12, "O 2p": 8, "H 1s": 1, "the rest": 2}}, "structure": {"cell": {"a": 5.489, "b": 10.999, "c": 10.903, "alpha": 91.71, "beta": 92.22, "gamma": 100.83}, "sites": [["C", "2i", 0.0169, 0.2404, 0.4634], ["C", "2i", 0.0275, 0.6688, 0.8881], ["C", "2i", 0.0226, 0.7825, 0.9706], ["C", "2i", 0.0957, 0.0509, 0.2999], ["C", "2i", 0.1256, 0.9594, 0.6376], ["C", "2i", 0.1633, 0.8657, 0.5555], ["C", "2i", 0.2146, 0.4252, 0.1129], ["C", "2i", 0.2157, 0.5421, 0.1913], ["C", "2i", 0.243, 0.2534, 0.4009], ["C", "2i", 0.2607, 0.8788, 0.9703], ["C", "2i", 0.2751, 0.1565, 0.3202], ["C", "2i", 0.2952, 0.1572, 0.7351], ["C", "2i", 0.4323, 0.3615, 0.4196], ["C", "2i", 0.4614, 0.6338, 0.1893], ["C", "2i", 0.4632, 0.7509, 0.2674], ["H", "2i", 0.0121, 0.247, 0.9355], ["H", "2i", 0.0654, 0.6981, 0.7942], ["H", "2i", 0.0643, 0.587, 0.1584], ["H", "2i", 0.1249, 0.3983, 0.5423], ["H", "2i", 0.1353, 0.1759, 0.0592], ["H", "2i", 0.1276, 0.9777, 0.2377], ["H", "2i", 0.1821, 0.625, 0.9189], ["H", "2i", 0.1375, 0.1991, 0.7055], ["H", "2i", 0.1767, 0.5182, 0.2863], ["H", "2i", 0.2547, 0.4509, 0.0183], ["H", "2i", 0.2533, 0.9597, 0.0298], ["H", "2i", 0.2628, 0.1215, 0.827], ["H", "2i", 0.2954, 0.9115, 0.8776], ["H", "2i", 0.3337, 0.8769, 0.5066], ["H", "2i", 0.3109, 0.7958, 0.2363], ["H", "2i", 0.3674, 0.3808, 0.1452], ["H", "2i", 0.4209, 0.8402, 1.0018], ["H", "2i", 0.3873, 0.4113, 0.7777], ["H", "2i", 0.3966, 0.6318, 0.6299], ["H", "2i", 0.4478, 0.1655, 0.2731], ["H", "2i", 0.4285, 0.7264, 0.3622], ["H", "2i", 0.4999, 0.6575, 0.094], ["O", "2i", 0.0263, 0.6699, 0.4592], ["O", "2i", 0.3153, 0.0569, 0.6512], ["N", "2i", 0.4036, 0.4509, 0.4952]], "relaxed_in": "r²SCAN+rVV10", "starting_structure": "a measured one from the Crystallography Open Database"}, "ground_state": {"method": "r²SCAN+rVV10", "program": "our DFT code", "energy_above_hull_meV_per_atom": 132, "magnetic_order": "none"}, "notes_on_the_results": {"notes": ["What a shell has below the lowest energy that is counted, as in the 2s bands of N, O and F, is left out, so its count can be short. That limit may run through a band here, so the marks and centres of H 1s may depend on it.", "The remaining notes are on the crystal's structure and ground state.", "Its volume ends 6% smaller than in the measured structure from which it began. The calculation leaves out thermal and zero-point expansion."]}, "run_times": {"this_property": ["Our DFT code, r²SCAN+rVV10 single point with density of states (80 atoms, 45 k-points, 330-point k-mesh for the density of states): 5.0 min on 16 vCPUs (Intel Xeon)."]}}